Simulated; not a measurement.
{"film": "Mo3Si", "face": "Mo₃Si(110)", "precursor": "MoF5", "co_reactants": ["SiH2Cl2"], "about": "A calculated cycle of thermal atomic layer deposition (ALD), in growth on one face of the film itself, so it says nothing of nucleation on another material. Its values are calculated, and use a measurement only where they say so. The precursor and the process may never have been tried, and volatility wasn't calculated. * marks an adsorbed species, (g) a gas and (s) a solid. Formulas show which atoms are joined, and no multiple bonds.", "caveat": "In rev-vdW-DF2's tests of this slab with Cl, CO and an adatom, a finer k-mesh than the energies' moved an energy of adsorption by up to 0.008 eV (0.5%), a wider cell (where the site was the same) by 0.005 eV (0.3%), and more held layers by 0.05 eV (3.1%), where the percentages are of those energies' mean size.", "series": ["Thermal ALD on Mo₃Si(110) with SiH2Cl2, in which the metal's precursor changes", "Thermal ALD on Mo₃Si(110) from MoF5, in which the co-reactant changes", "Thermal ALD from MoF5 and SiH2Cl2, in which the film or its face changes"], "conditions": "MoF5 at 10 Pa for 2 s, then SiH2Cl2 at 100 Pa for 10 s, each followed by 5 s in vacuum. Single MoF5 units are in equilibrium with larger molecules, which are taken to land as such units with no barrier.", "method": {"slab": "The slab was cut from the crystal at rev-vdW-DF2's lattice (a = 4.891 Å), and is 6.7 Å thick, with its lowest 44% of atoms held and Si outermost. In rev-vdW-DF2 it had the lowest surface energy of 15 endings of 5 low-index faces that aren't polar, each in its smallest cell, at chemical potentials midway between those of the film's equilibria with its two neighbouring solids.", "dft": "Plane-wave PAW DFT in our DFT code. Each adsorbed fragment and each step was calculated alone on a slab about 11 to 14 Å wide. Learned potentials proposed poses and paths, and rev-vdW-DF2 gave the structures and the adsorbates' harmonic vibrations. r²SCAN+rVV10, optB88-vdW and RPBE are single points on those. optB88-vdW is close kin to rev-vdW-DF2, so their agreement shows little. RPBE has no dispersion, and can leave a molecule unbound on those structures, which acts as a false barrier to its landing, so its kinetics means little for bulky precursors.", "network": "The steps were listed by rule: the loss of each ligand, the scissions of small fragments, chosen transfers of H and of ligands, and the ways to volatile products. A step outside that list may be faster. A metal complex or silane that any of our cycles doses is taken only in the pose in which it lands, even where a step makes it on the face. Some have a form that is lower by 0.2 to about 2 eV, so such a step can be far too slow.", "rates": "Harmonic transition-state theory, on the adsorbates' own modes less a saddle's lowest, with those under 50 cm⁻¹ raised to that, and ideal gases with their full entropy. There's no tunnelling, and equivalent paths count once. Diffusion and a molecule's landing in its adsorbed state are assumed to have no barrier. An atom joins or leaves a solid, with no barrier, as a bare adatom. On a flat face a lone one usually lies well above the solid, so the last ligand may leave more easily at a real step or island. A metal atom can also do so with one of the face's O, as at a kink, and in a further run with one halogen. Either can give etching, which may or may not be real. Where DFT's layers of a compound film's own elements, or of Al or Zn, gather into islands, atoms also pass straight between those and the solids, which can speed etching as well as growth, though a step's values are a lone adatom's. Other atoms first have to leave theirs.", "simulation": "Our own mean-field rate equations, with 15 sites a nm² and nothing fitted to measurements, ran from the clean face for up to 100 cycles. Residues can go on building up for thousands, so even a growth that isn't marked as still changing may later fall, or stop. By-products never return, one with a metal, Si or B but no C or H leaves no faster than its vapour pressure in that functional allows (where it isn't also a reactant, and the calculated solids and 100 Pa of O2 can make it up; RPBE's is often many powers of ten above the others', and can give false etching), and the face keeps its structure. In a cycle, residues stay on top and block the face, and a solid that their chemical potentials favour is only noted. The precursor was also run by itself, on the steps that all its cycles on this face share, and once more with its metal's carbides, nitrides, oxides and phosphides free to grow and one atomic layer of the film within reach. Any carbon of its own can also become graphite, with no barrier, in a third such run, and in no other. In those three its own O, and its N except on a nitride, are crowded as its other fragments are. No other solid has a surface of its own, so the model can miss the growth of an oxide that ends a real window. The cycles ended sooner only where they repeated exactly, or were very slow to integrate. Any others are marked as still changing if their deposit varied by over 5% plus 0.005 atoms a nm² in the last 30, unless they swing. A swing's mean can depend on the time steps. The metal and each calculated compound of the film's two elements can grow, with no barrier to nucleation or to mixing, though a bare metal atom reaches a compound only through its pure solid, and one atomic layer of the earlier film can react in each cycle, or in the whole of a reactant's run by itself. Many windows rest on that depth. Si or B that nothing takes up stays adsorbed, so its dose limits itself by assumption. Bare foreign adatoms that are under 1e-20 a site name no solid, unless the face also holds islands of them, or bare carbon chains.", "crowding": "A fragment's binding weakens as in DFT's layers of it, or of one with the same two or more atoms other than H, and steeply beyond the densest, which a small cell can make too sharp for a large ligand. Any other, and NH3, is raised by the layer's spreading pressure times its van der Waals footprint, and if it's volatile by at most its binding. Any attraction in DFT's layers is left out, unless single atoms gather into islands. A gas with a calculated vapour pressure counts as volatile above 1e-4 Pa, a sharp switch that can itself start or stop the growth. Only this cycle's own layers lend their curves, so another cycle on this face may crowd the same fragment differently. A molecule that may lie on top of the layer takes almost no room, so one that evaporates slowly can pile up past a layer. A metal complex's saddle is raised as its reactants are, and any other by the mean of its two sides. There are no hydrogen bonds between unlike species, so NH3 and H2O are hindered too much. In 5678 of our rev-vdW-DF2 calculations of a fragment or a saddle in a layer of another, made after this rule was chosen, the mean rise was 0.52 eV, and 0.80 eV by this rule, whose mean error was 0.50 eV (77% of the rises' mean size). 40% of those layers were of O, CO, Cl or F, and 75% on pure metals. A full layer can jam, since a step's products need their whole size in it, which can give a false lack of growth. Growth can be very sensitive to those sizes: making one residue 7% smaller cut one cycle's a hundredfold, and giving fragments that differ only in H their own sizes, in place of one, moved some onsets by over 200 K, in several functionals alike. The model also assumes that H crowds only H, that bare metal atoms crowd only each other, that a co-reactant's own O, N, halogen, Si, B, Al or Zn species crowd only each other (but for O beside a halide or oxide precursor), and that all the rest crowd each other. In DFT's layers those groups do crowd each other. The assumption stands in for a real layer's defects and for reactions on top of it, so the groups' amounts can add up to more than a real face holds. One further run has a single group."}, "checks_against_measurements": ["This model missed our pass mark against published processes (70% of each outcome right, and temperatures within 50 K, better than guessing their median and 75% in order). So did an earlier version, whose cases guided its changes. It ran at its own doses, on flat faces, and is fitted to no case, but wasn't built blind to any. Growth counted, self-limited or not, at any temperature that the paper tried, unless one foreign solid stayed favoured. The figures are rev-vdW-DF2's. Its new cases are too few for a pass. Of 6 processes that grew the metal, it grew it in 3, but all of those are just old cases with one more dose. In 6 that grew an oxide or a nitride, it grew no metal, but nothing else either. For 7 precursors, its temperatures of decomposition were a mean 219 K from the published ones (42% of the absolute temperature; +162 K with its sign), or 120 K (23%; +40 K) if their carbon can become graphite, against 85 K for guessing their median. Many of the published ones are only upper bounds, and one is disputed. On the old cases, which are no test of the changes, it grew the metal in 19 of the 24 that did (RPBE in 4, and rev-vdW-DF2 in 2 if every adsorbate crowds every other), and wrongly in 3 of the 11 that didn't. It was off by 78 K (16%; +58 K) in 18 lowest reported temperatures of growth, against 47 K for guessing, and by 267 K (50%; +255 K) in 8 of decomposition, or 126 K (24%; +37 K) with graphite, against 86 K. Temperatures outside 50 to 650 °C count as those ends, and without graphite 9 of the 15 precursors didn't decompose below 650 °C. Most of the processes that grew the metal burn the ligands of Ru, Rh or Ir, and none confirms the model's growth from a chloride, or of a silicide or an aluminide.", "Against the tabulated enthalpies of 26 whole reactions of 12 precursors (halides, carbonyls and RuO₄), for each molecule of precursor, the mean absolute error was 1.57 eV (47% of the mean size) in rev-vdW-DF2, 1.59 (47%) in r²SCAN+rVV10, 1.94 (57%) in optB88-vdW and 1.76 (52%) in RPBE. Every one was too far uphill in every method, so the methods' spread doesn't show this error. VASP repeated three of them in all but RPBE, and was a further 0.05 to 0.36 eV uphill (2% to 13% of the error). In rev-vdW-DF2, 93 differences between them of over 0.3 eV (5.1 on average) were 15% off, and 95% had the right sign. So rev-vdW-DF2 missed our pass mark (0.5 eV and 15%). For 3 that burn two precursors' ligands, the mean absolute error was 5.53 eV (8.9% of the mean size) in rev-vdW-DF2, 4.46 (7.1%) in r²SCAN+rVV10, 5.67 (9.1%) in optB88-vdW and 4.88 (7.8%) in RPBE. So rev-vdW-DF2 missed our pass mark (the same).", "Against 15 barriers of small molecules on Ru, Rh, Ir and NiAl, derived from measurements (three are those of functionals that match molecular beams, one of them RPBE), the mean absolute error was 0.41 eV (46% of the mean size) in rev-vdW-DF2, 0.50 (55%) in r²SCAN+rVV10, 0.35 (39%) in optB88-vdW and 0.16 (18%) in RPBE. On average rev-vdW-DF2 put the 7 from the gas 0.56 eV (77%) too low, the 5 splittings on the surface 0.29 eV (31%) too low and the 3 recombinations 0.28 eV (22%) too high. In rev-vdW-DF2, 29 differences between them of over 0.2 eV (0.87 on average) were 58% off, and 86% had the right sign. So rev-vdW-DF2 missed our pass mark (0.2 eV and 25%, with differences under 50% off and 85% right in sign). RPBE met it. Trends between faces are barely tested. No measured case had a halogen, a precursor or a large ligand, or was on Mo or a silicide.", "Against 9 binding energies of H, O and small molecules on Ru, Rh and Ir, derived from measurements, the mean absolute error was 0.33 eV (29% of the mean size) in rev-vdW-DF2, 0.49 (43%) in r²SCAN+rVV10, 0.33 (29%) in optB88-vdW and 0.29 (25%) in RPBE. In rev-vdW-DF2, all of them were too strong. RPBE's error is mostly that of NH₃ and two alkanes, which it binds too weakly or not at all. In rev-vdW-DF2, 7 differences between them of over 0.2 eV (0.61 on average) were 25% off, and 100% had the right sign. So rev-vdW-DF2 missed our pass mark (0.2 eV and 25%, with differences under 50% off and 85% right in sign). Trends between faces are barely tested. No measured case had a halogen, a precursor or a large ligand, or was on Mo or a compound."], "this_network": {"fragments": 50, "steps": {"with a saddle": 63, "with no saddle on their lowest proposed path": 3, "with an estimated top": 2, "dropped, since a fragment of theirs falls apart by itself": 2}, "layers": 9}, "how_steps_are_given": "Each functional's list is the reaction energy and the barrier (electronic, in eV), and log10 of the rate constant per second at 200, 300 and 400 °C. All are for the bare face, and count from reactants that lie apart, so crowding changes them. A rate is the constant times each reactant's coverage, and a landing's is for one site at its dose's pressure. The bonds and the prefactor are rev-vdW-DF2's, and the prefactor goes with the electronic barrier at 300 °C. The lists of fastest steps rank only scissions, chosen transfers and desorption, and not additions or most other reverse steps, which may be faster.", "cycle": {"simulation": "rev-vdW-DF2's at 250 °C", "outcome": "self-limited growth, off the film's composition; a dose converts or removes nearly all of the main solid within reach, so the amounts may depend on that assumed depth", "its last cycle's balance for each Mo atom, to two figures, without traces but with side reactions, which an endless supply of gas can make huge": "6.3 MoF5(g) + 2300 SiH2Cl2(g) → MoSi2(s) + 5.2 MoF4(g) + 2.9 SiCl4(g) + 0.4 SiCl3F(g) + 0.36 SiCl2F2(g) + 1.9 SiF4(g) + 2.8 SiHCl3(g) + 0.22 SiHF3(g) + 2300 SiCl2(g) + 0.48 SiF2(g) + 2300 H2(g) + 0.12 HCl(g)", "doubt": "For its gases to leave at 250 °C, the model's crowding has to weaken their binding: MoF4's by at least 1.3 eV. On a real face they may stay, or react in another way.", "route": "One closed route along that cycle's net flows, for one unit of MoSi2. Others run beside it, so its net reaction needn't be the balance.", "net": {"reaction": "MoF5(g) + 13/2 SiH2Cl2(g) → MoSi2(s) + 13/4 SiCl4(g) + 5/4 SiF4(g) + 13/2 H2(g)", "electronic energy, and free energy at 200, 300 and 400 °C with each gas at 1 bar, in eV": {"rev-vdW-DF2": [-7.55, -8.58, -8.74, -8.92], "r²SCAN+rVV10": [-7.9, -8.92, -9.09, -9.27], "optB88-vdW": [-6.93, -7.96, -8.13, -8.31], "RPBE": [-6.2, -7.22, -7.39, -7.57]}, "agreement": "The functionals agree on the sign at 300 °C, where they differ by up to 1.70 eV, or 20% of its mean size.", "by_other_methods": {"about": "Enthalpy at 298 K, partly from measurement. The gases and the solid's free atoms are in each method, in Gaussians, with rev-vdW-DF2's vibrations. The atoms condense by their elements' measured enthalpies of sublimation (CRC Handbook, 2000), and a compound forms from its elements in rev-vdW-DF2. It has no spin–orbit coupling, whose lowering of a heavy atom would put deposition further downhill. No rate or simulation uses it. Against the tabulated enthalpies of 12 reductions of gaseous halides and oxides by H₂, the mean absolute error was 0.46 eV (20% of the mean size) in ωB97M-V, 0.55 (23%) in ωB97M(2) and 0.35 (15%) in CCSD(T). So ωB97M-V missed our pass mark (0.5 eV and 15%). On the 26 reactions by which the slabs' methods were checked, the mean absolute error was 0.72 eV (21% of the mean size) in ωB97M-V, 0.85 (25%) in ωB97M(2) and 0.32 (9.4%) in CCSD(T). On the 3 that burn ligands, the mean absolute error was 1.68 eV (2.7% of the mean size) in ωB97M-V, 1.68 (2.7%) in ωB97M(2) and 0.32 (2.1%) in CCSD(T) (on the 1 that gave a value). No scored case had Rh or Ir.", "enthalpy_at_25_°C_eV": {"CCSD(T)": -9.94, "ωB97M-V": -9.08, "ωB97M(2)": -8.91}}}, "doses": [{"dose": "MoF5", "sum": "MoF5(g) + 5/4 Si* → Mo(s) + 5/4 SiF4(g)", "steps": [{"step": "MoF5(g) → MoF5*", "rev-vdW-DF2": [-2.89, 0.0, 3.8, 3.7, 3.7], "r²SCAN+rVV10": [-3.13, 0.0, 3.6, 3.7, 3.7], "optB88-vdW": [-2.91, 0.0, 3.8, 3.7, 3.7], "RPBE": [-1.48, 0.0, 3.8, 3.7, 3.7]}, {"step": "MoF5* → MoF4* + F*", "note": "In DFT further bonds parted beyond its top.", "rev-vdW-DF2": [-0.73, 0.21, 11.0, 11.4, 11.7], "r²SCAN+rVV10": [-0.6, 0.23, 10.7, 11.2, 11.5], "optB88-vdW": [-0.73, 0.21, 10.9, 11.3, 11.6], "RPBE": [-0.98, 0.12, 12.0, 12.2, 12.3], "bonds_at_the_saddle": "Mo–F 2.96 Å", "log10_prefactor": 13.2}, {"step": "MoF4* → MoF3* + F*", "rev-vdW-DF2": [-0.45, 0.13, 11.2, 11.4, 11.6], "r²SCAN+rVV10": [-0.43, 0.14, 11.1, 11.3, 11.5], "optB88-vdW": [-0.45, 0.13, 11.2, 11.4, 11.6], "RPBE": [-0.55, 0.16, 10.8, 11.1, 11.3], "bonds_at_the_saddle": "Mo–F 3.04 Å", "log10_prefactor": 12.6}, {"step": "MoF3* → MoF2* + F*", "note": "In DFT further bonds parted beyond its top.", "rev-vdW-DF2": [-0.08, 0.08, 12.7, 12.9, 13.0], "r²SCAN+rVV10": [0.05, 0.09, 12.6, 12.8, 12.9], "optB88-vdW": [-0.08, 0.1, 12.5, 12.7, 12.8], "RPBE": [-0.26, 0.0, 13.0, 13.1, 13.1], "bonds_at_the_saddle": "Mo–F 2.54 Å", "log10_prefactor": 13.6}, {"step": "MoF2* → MoF* + F*", "rev-vdW-DF2": [-0.5, 0.07, 11.7, 11.8, 11.9], "r²SCAN+rVV10": [-0.52, 0.09, 11.5, 11.6, 11.7], "optB88-vdW": [-0.49, 0.08, 11.6, 11.8, 11.9], "RPBE": [-0.54, 0.09, 11.5, 11.6, 11.8], "bonds_at_the_saddle": "Mo–F 1.99 Å", "log10_prefactor": 12.4}, {"step": "MoF* → Mo* + F*", "rev-vdW-DF2": [0.46, 1.07, 0.5, 2.5, 3.9], "r²SCAN+rVV10": [0.5, 1.11, 0.0, 2.1, 3.6], "optB88-vdW": [0.44, 1.01, 1.1, 3.0, 4.3], "RPBE": [0.49, 1.1, 0.2, 2.3, 3.7], "bonds_at_the_saddle": "Mo–F 4.24 Å", "log10_prefactor": 11.9}, {"step": "Si* + F* → SiF*", "times": "5/4", "rev-vdW-DF2": [0.08, 0.58, 6.3, 7.4, 8.2], "r²SCAN+rVV10": [0.03, 0.66, 5.4, 6.7, 7.5], "optB88-vdW": [0.04, 0.57, 6.4, 7.5, 8.2], "RPBE": [0.02, 0.62, 5.8, 7.0, 7.8], "bonds_at_the_saddle": "F–Si 1.85 Å", "log10_prefactor": 12.5}, {"step": "SiF* + F* → SiF2*", "times": "5/4", "rev-vdW-DF2": [-0.15, 0.45, 7.6, 8.4, 9.0], "r²SCAN+rVV10": [-0.18, 0.47, 7.3, 8.2, 8.8], "optB88-vdW": [-0.2, 0.46, 7.5, 8.3, 8.9], "RPBE": [-0.13, 0.52, 6.8, 7.8, 8.4], "bonds_at_the_saddle": "F–Si 1.85 Å", "log10_prefactor": 12.3}, {"step": "SiF2* + F* → SiF3*", "times": "5/4", "rev-vdW-DF2": [-0.35, 0.08, 11.5, 11.7, 11.8], "r²SCAN+rVV10": [-0.41, 0.11, 11.2, 11.4, 11.6], "optB88-vdW": [-0.4, 0.08, 11.5, 11.6, 11.7], "RPBE": [-0.32, 0.17, 10.6, 10.9, 11.1], "bonds_at_the_saddle": "Si–F 2.72 Å", "log10_prefactor": 12.4}, {"step": "SiF3* + F* → SiF4*", "times": "5/4", "rev-vdW-DF2": [0.43, 1.08, 0.5, 2.5, 3.9], "r²SCAN+rVV10": [0.26, 1.06, 0.8, 2.7, 4.1], "optB88-vdW": [0.44, 1.1, 0.4, 2.4, 3.8], "RPBE": [0.26, 1.31, -1.9, 0.5, 2.2], "bonds_at_the_saddle": "Si–F 2.03 Å", "log10_prefactor": 12.0}, {"step": "SiF4* → SiF4(g)", "times": "5/4", "rev-vdW-DF2": [0.21, 0.21, 13.0, 13.1, 13.1], "r²SCAN+rVV10": [0.28, 0.28, 12.4, 12.7, 12.9], "optB88-vdW": [0.29, 0.29, 12.2, 12.6, 12.8], "RPBE": [-0.1, 0.0, 13.0, 13.1, 13.1], "log10_prefactor": 15.0}, {"step": "Mo* → Mo(s)", "reaction_energy_eV": {"rev-vdW-DF2": -1.19, "r²SCAN+rVV10": -1.27, "optB88-vdW": -1.19, "RPBE": -1.09}}]}, {"dose": "SiH2Cl2", "sum": "Mo(s) + 13/2 SiH2Cl2(g) → MoSi2(s) + 13/4 SiCl4(g) + 13/2 H2(g) + 5/4 Si*", "steps": [{"step": "SiH2Cl2(g) → SiH2Cl2*", "times": "13/2", "rev-vdW-DF2": [-1.57, 0.0, 4.9, 4.9, 4.8], "r²SCAN+rVV10": [-1.67, 0.0, 4.9, 4.9, 4.8], "optB88-vdW": [-1.44, 0.0, 4.9, 4.9, 4.8], "RPBE": [-0.77, 0.0, 4.9, 4.9, 4.8]}, {"step": "SiH2Cl2* → SiHCl2* + H*", "times": "13/2", "rev-vdW-DF2": [0.22, 0.22, 10.9, 11.4, 11.7], "r²SCAN+rVV10": [0.29, 0.29, 10.2, 10.7, 11.2], "optB88-vdW": [0.22, 0.22, 10.9, 11.3, 11.7], "RPBE": [0.24, 0.24, 10.7, 11.2, 11.6], "bonds_at_the_saddle": "Si–H 2.28 Å", "log10_prefactor": 13.3}, {"step": "SiHCl2* → SiHCl* + Cl*", "times": "13/4", "rev-vdW-DF2": [-0.02, 0.18, 10.6, 10.9, 11.2], "r²SCAN+rVV10": [-0.05, 0.18, 10.6, 10.9, 11.2], "optB88-vdW": [0.02, 0.21, 10.3, 10.7, 10.9], "RPBE": [0.07, 0.21, 10.3, 10.6, 10.9], "bonds_at_the_saddle": "Si–Cl 2.57 Å", "log10_prefactor": 12.5}, {"step": "SiHCl2* → SiCl2* + H*", "times": "13/4", "rev-vdW-DF2": [0.18, 0.4, 9.1, 9.8, 10.3], "r²SCAN+rVV10": [0.17, 0.36, 9.6, 10.2, 10.7], "optB88-vdW": [0.24, 0.45, 8.6, 9.4, 9.9], "RPBE": [0.36, 0.54, 7.7, 8.7, 9.3], "bonds_at_the_saddle": "Si–H 1.99 Å", "log10_prefactor": 13.4}, {"step": "SiHCl* → SiCl* + H*", "times": "13/4", "rev-vdW-DF2": [0.21, 0.21, 10.8, 11.3, 11.6], "r²SCAN+rVV10": [0.2, 0.2, 11.0, 11.4, 11.7], "optB88-vdW": [0.26, 0.26, 10.3, 10.8, 11.2], "RPBE": [0.26, 0.26, 10.3, 10.8, 11.2], "bonds_at_the_saddle": "Si–H 2.40 Å", "log10_prefactor": 13.1}, {"step": "SiCl* → Cl* + Si*", "times": "13/4", "rev-vdW-DF2": [-0.14, 0.24, 10.0, 10.4, 10.7], "r²SCAN+rVV10": [-0.07, 0.36, 8.7, 9.3, 9.8], "optB88-vdW": [-0.07, 0.27, 9.6, 10.1, 10.5], "RPBE": [0.12, 0.39, 8.4, 9.1, 9.6], "bonds_at_the_saddle": "Si–Cl 2.30 Å", "log10_prefactor": 12.5}, {"step": "SiCl2* + Cl* → SiCl3*", "times": "13/4", "rev-vdW-DF2": [-0.09, 0.25, 10.3, 10.8, 11.1], "r²SCAN+rVV10": [-0.09, 0.33, 9.4, 10.0, 10.5], "optB88-vdW": [-0.14, 0.22, 10.6, 11.0, 11.3], "RPBE": [-0.15, 0.29, 9.8, 10.4, 10.8], "bonds_at_the_saddle": "Si–Cl 3.01 Å", "log10_prefactor": 12.9}, {"step": "SiCl3* + Cl* → SiCl4*", "times": "13/4", "note": "Its top is the highest of several saddles.", "rev-vdW-DF2": [1.21, 1.47, -3.3, -0.5, 1.4], "r²SCAN+rVV10": [1.04, 1.39, -2.5, 0.1, 2.0], "optB88-vdW": [1.14, 1.47, -3.3, -0.5, 1.4], "RPBE": [0.78, 1.41, -2.6, 0.0, 1.9], "bonds_at_the_saddle": "Si–Cl 2.14 Å", "log10_prefactor": 12.4}, {"step": "SiCl4* → SiCl4(g)", "times": "13/4", "rev-vdW-DF2": [0.43, 0.43, 11.7, 12.3, 12.7], "r²SCAN+rVV10": [0.47, 0.47, 11.3, 11.9, 12.4], "optB88-vdW": [0.54, 0.54, 10.6, 11.3, 11.9], "RPBE": [-0.3, 0.0, 13.0, 13.1, 13.1], "log10_prefactor": 16.1}, {"step": "3 Mo(s) + Si* → Mo3Si(s)", "times": "1/3", "reaction_energy_eV": {"rev-vdW-DF2": -0.87, "r²SCAN+rVV10": -1.03, "optB88-vdW": -0.8, "RPBE": -0.95}}, {"step": "5/4 Mo3Si(s) + Si* → 3/4 Mo5Si3(s)", "times": "4/15", "reaction_energy_eV": {"rev-vdW-DF2": -0.36, "r²SCAN+rVV10": -0.43, "optB88-vdW": -0.37, "RPBE": -0.46}}, {"step": "1/7 Mo5Si3(s) + Si* → 5/7 MoSi2(s)", "times": "7/5", "reaction_energy_eV": {"rev-vdW-DF2": -0.2, "r²SCAN+rVV10": -0.25, "optB88-vdW": -0.17, "RPBE": -0.26}}, {"step": "2 H* → H2*", "times": "13/2", "rev-vdW-DF2": [-0.2, 0.04, 13.0, 13.1, 13.1], "r²SCAN+rVV10": [-0.16, 0.1, 13.0, 13.1, 13.1], "optB88-vdW": [-0.27, 0.0, 13.0, 13.1, 13.1], "RPBE": [-0.3, 0.0, 13.0, 13.1, 13.1], "bonds_at_the_saddle": "H–H 1.39 Å", "log10_prefactor": 13.4}, {"step": "H2* → H2(g)", "times": "13/2", "rev-vdW-DF2": [0.38, 0.38, 11.6, 12.2, 12.5], "r²SCAN+rVV10": [0.45, 0.45, 10.9, 11.5, 12.0], "optB88-vdW": [0.32, 0.32, 12.2, 12.6, 12.9], "RPBE": [0.16, 0.16, 13.0, 13.1, 13.1], "log10_prefactor": 15.5}]}]}, "competing_reactions": {"fastest_steps_of_each_reactant_and_ligand": {"MoF5*": [{"step": "MoF5* → MoF4* + F*", "values": "as above"}, {"step": "MoF5* + SiH3* → MoF4* + SiH3F*", "rev-vdW-DF2": [-1.02, 0.5, 7.3, 8.2, 8.9], "r²SCAN+rVV10": [-0.91, 0.54, 6.8, 7.9, 8.6], "optB88-vdW": [-1.05, 0.49, 7.3, 8.3, 8.9], "RPBE": [-1.26, 0.54, 6.8, 7.9, 8.6], "bonds_at_the_saddle": "Mo–F 2.70 Å, F–Si 2.06 Å", "log10_prefactor": 12.6}, {"step": "MoF5* + Si* → MoF4* + SiF*", "note": "Its top isn't a converged saddle, but is held where a learned potential's was.", "rev-vdW-DF2": [-0.64, 0.84, 3.8, 5.4, 6.5], "r²SCAN+rVV10": [-0.57, 1.01, 2.0, 3.9, 5.2], "optB88-vdW": [-0.69, 0.69, 5.4, 6.7, 7.6], "RPBE": [-0.96, 0.84, 3.8, 5.4, 6.5], "log10_prefactor": 12.8}, {"step": "MoF5* → MoF5(g)", "rev-vdW-DF2": [2.89, 2.89, -10.7, -5.5, -1.9], "r²SCAN+rVV10": [3.13, 3.13, -13.2, -7.6, -3.7], "optB88-vdW": [2.91, 2.91, -11.0, -5.7, -2.1], "RPBE": [1.48, 1.48, 4.3, 6.9, 8.6], "log10_prefactor": 19.9}], "SiH2Cl2*": [{"step": "SiH2Cl2* → SiHCl2* + H*", "values": "as above"}, {"step": "SiH2Cl2* → SiH2Cl* + Cl*", "rev-vdW-DF2": [0.11, 0.31, 9.3, 9.9, 10.3], "r²SCAN+rVV10": [0.23, 0.32, 9.3, 9.8, 10.3], "optB88-vdW": [0.04, 0.33, 9.1, 9.7, 10.1], "RPBE": [0.17, 0.35, 9.0, 9.6, 10.0], "bonds_at_the_saddle": "Si–Cl 2.72 Å", "log10_prefactor": 12.6}, {"step": "SiH2Cl2* → SiH2Cl2(g)", "rev-vdW-DF2": [1.57, 1.57, 0.8, 3.6, 5.5], "r²SCAN+rVV10": [1.67, 1.67, -0.3, 2.7, 4.8], "optB88-vdW": [1.44, 1.44, 2.1, 4.7, 6.5], "RPBE": [0.77, 0.77, 9.3, 10.6, 11.5], "log10_prefactor": 17.3}]}, "the_precursor_alone": {"about": "One dose and purge of the precursor on the clean face at 400 °C, in rev-vdW-DF2's simulation.", "gases_given_off_less_taken_up_per_nm2": {"MoF5(g)": -12, "MoF4(g)": 6.9, "SiF4(g)": 3.8, "MoF6(g)": 0.14}, "left_on_each_nm2": {"F*": 18}, "one_of_its_routes": "MoF5(g) → MoF4(g) + F*", "steps": [{"step": "MoF5(g) → MoF5*", "values": "as above"}, {"step": "MoF5* → MoF4* + F*", "values": "as above"}, {"step": "MoF4* → MoF4(g)", "rev-vdW-DF2": [3.41, 3.41, -16.4, -10.3, -6.0], "r²SCAN+rVV10": [3.32, 3.32, -15.5, -9.5, -5.3], "optB88-vdW": [3.36, 3.36, -15.9, -9.9, -5.6], "RPBE": [2.08, 2.08, -2.3, 1.4, 4.0], "log10_prefactor": 19.7}]}, "by_thermodynamics": {"about": "Each reactant's most favourable overall reaction by itself or with the film, whatever its rate, among the calculated solids and this network's gases, by rev-vdW-DF2's free energy at 300 °C.", "MoF5": {"reaction": "5/4 Mo3Si(s) + MoF5(g) → 19/4 Mo(s) + 5/4 SiF4(g)", "electronic energy, and free energy at 200, 300 and 400 °C with each gas at 1 bar, in eV": {"rev-vdW-DF2": [-4.02, -3.92, -3.9, -3.89], "r²SCAN+rVV10": [-4.13, -4.03, -4.02, -4.0], "optB88-vdW": [-4.18, -4.08, -4.06, -4.05], "RPBE": [-3.56, -3.46, -3.45, -3.43]}, "agreement": "The functionals agree on the sign at 300 °C, where they differ by up to 0.61 eV, or 16% of its mean size."}, "SiH2Cl2": {"reaction": "5/8 Mo3Si(s) + SiH2Cl2(g) → 3/8 Mo5Si3(s) + 1/2 SiCl4(g) + H2(g)", "electronic energy, and free energy at 200, 300 and 400 °C with each gas at 1 bar, in eV": {"rev-vdW-DF2": [-0.46, -0.65, -0.68, -0.71], "r²SCAN+rVV10": [-0.47, -0.66, -0.69, -0.73], "optB88-vdW": [-0.36, -0.55, -0.58, -0.62], "RPBE": [-0.33, -0.52, -0.55, -0.58]}, "agreement": "The functionals agree on the sign at 300 °C, where they differ by up to 0.14 eV, or 22% of its mean size."}}, "decomposition_in_the_gas": {"method": "Single points in Gaussian bases in our DFT code, on PBE0-D3(BJ) structures, for the single steps that a search with the learned potential OrbMol-v2 found likeliest. Saddles have transition-state theory's rates, and bonds that break without one a ceiling, from rejoining at every collision. The rates are for 10 Pa of the vapour in 100 Pa of N2, and are forward ones alone, so less is lost where the products rejoin. Surfaces, chains and routes of several steps aren't counted, and can be far faster. Against 5 measured rates of silanes' and aluminium alkyls' eliminations at high pressure, the rates were off by a mean factor of 18.1 in ωB97M-V, 19.8 in PBE0-D3(BJ) and 86.0 in r²SCAN-D4. As free-energy barriers, in ωB97M-V, 8 differences between them of over 0.2 eV (0.68 on average) were 29% off, and 100% had the right sign. So ωB97M-V missed our pass mark (tenfold, with differences under 50% off and 85% right in sign). No transition metal's rate was checked, nor the slowing at low pressure. These rates aren't in the simulation.", "MoF5": {"fastest_at_400_°C": "MoF5 → MoF4 + F", "log10 of a ceiling on the calculated channels' forward rate per second at 200, 300 and 400 °C": {"ωB97M-V": [-25.5, -18.1, -12.9], "PBE0-D3(BJ)": [-25.1, -17.8, -12.7], "r²SCAN-D4": [-29.7, -21.5, -15.8], "ωB97M(2)": [-26.7, -18.9, -13.6], "CCSD(T)": [-25.3, -17.9, -12.8]}, "notes_on_the_results": {"doubts": ["The splitting of Mo2F10 or Mo3F15 isn't counted as decomposition. In ωB97M-V, 0.483% of the formula units in 10 Pa are single MoF5 at 100 °C, and 100% at 400 °C. The total lacks their reactions with each other, and the oligomers' own channels."]}}, "SiH2Cl2": {"fastest_at_400_°C": "SiH2Cl2 → SiHCl + HCl", "log10 of the calculated channels' forward rate per second at 200, 300 and 400 °C": {"ωB97M-V": [-18.9, -13.3, -9.4], "PBE0-D3(BJ)": [-17.4, -12.1, -8.4], "r²SCAN-D4": [-18.2, -12.7, -8.9], "ωB97M(2)": [-19.7, -14.0, -10.0], "CCSD(T)": [-19.3, -13.6, -9.7]}}}}, "simulated_growth": {"about": "Simulated every 25 °C. Growth is the metal's atoms a nm² in the last cycle, and counts from 0.15. It's unlimited, as in chemical vapour deposition, if it's over 30 or if a dose of the precursor by itself still deposits over a quarter as much after 200 to 1,900 s of it, on the shared steps, which lack any traps or routes that this cycle's add. That deposit may then still be changing, by tenfold or more. What one reactant deposits otherwise is named at about that share, and etching is a net loss of the metal. Such rates assume an endless supply of gas. Self-limited growth needn't be saturated, since the cycle may clear the residues that stop a reactant by itself. A window is where growth is self-limited, the metal's share of the deposit is within 9 at.% of the film's, the precursor doesn't go on depositing with its residues, and no foreign solid is named. One is named only if it's favoured at the end of every dose (in unlimited growth, of the precursor's), among the elements and the incomplete set of compounds, nearly all binary, that were calculated. The face also has to hold over one atom a nm² of each of its foreign elements, even if only in whole ligands, so a solid may be favoured within a window too. Of several, the one that gains most for each of its atoms is named, though another may be more stable. Where the cycles swing, and no solid passes that test in all of them, one that passes it in over half of them is named. All four functionals put every checked deposition from a halide, a carbonyl or RuO4 too far uphill, by about half of its enthalpy's mean size, so a lack of growth, or etching, may be false even where they agree.", "doubt": "MoF4 leaves as fast as its vapour pressure in the model allows at 100 and 150 °C in rev-vdW-DF2; 200 to 250 °C in r²SCAN+rVV10; 150 to 200 °C in optB88-vdW. That rate is an upper bound, and the pressure can be several powers of ten off, so any etching, onset or end of growth there is unsure. In rev-vdW-DF2 at 175 to 400 °C a dose converts or removes nearly all of the main solid in the one layer within reach, so with a deeper reach it might go on. Near or below the simulated amounts of F*, DFT's layers rebuild the face or react, so their saturation is unsure, and a real face may go on reacting.", "rev-vdW-DF2": {"outcomes": {"50 to 75 °C": "no growth of Mo3Si", "100 to 150 °C": "self-limited growth, off the film's composition", "175 to 650 °C": "self-limited growth, off the film's composition; a dose converts or removes nearly all of the main solid within reach, so the amounts may depend on that assumed depth"}, "°C": [100, 150, 200, 250, 300, 350, 400], "Mo in a cycle": [0.33, 6.7, 6.8, 9.5, 14, 16, 18], "Si in a cycle": [0.66, 13, 14, 19, 27, 32, 36], "Mo from the precursor alone": [0, 0, 0, 0, 0, 0, 0], "at_75_°C_where_the_cycles_give_no_growth": {"left_on_each_nm2": {"Si*": 9.5, "MoF*": 5.3, "SiCl*": 2.2}, "most_limiting_step": "MoF* → Mo* + F*, in the dose and purge of SiH2Cl2. Its barrier on the bare face is 1.07 eV. Made ten times faster both ways, it raises the growth a few cycles later from 0.031 to 0.3, the most of 29 tried that pile up no residue. Over the last 20 of 200 more cycles the mean growth is 0.3 with that haste, and 0.031 without. It makes a bare adatom, which real growth may not need."}}, "r²SCAN+rVV10": {"outcomes": {"50 to 100 °C": "no growth of Mo3Si", "125 to 175 °C": "self-limited growth, off the film's composition", "200 to 650 °C": "self-limited growth, off the film's composition; a dose converts or removes nearly all of the main solid within reach, so the amounts may depend on that assumed depth"}, "°C": [100, 150, 200, 250, 300, 350, 400], "Mo in a cycle": [0.083, 3.5, 15, 16, 12, 11, 12], "Si in a cycle": [0.17, 7.1, 30, 32, 24, 22, 23], "Mo from the precursor alone": [0, 0.0075, 0, 0, 0, 0, 0], "at_100_°C_where_the_cycles_give_no_growth": {"left_on_each_nm2": {"Si*": 7.9, "MoF*": 5.3, "SiCl*": 3.7}, "most_limiting_step": "MoF* → Mo* + F*, in the dose and purge of SiH2Cl2. Its barrier on the bare face is 1.11 eV. Made ten times faster both ways, it raises the growth a few cycles later from 0.083 to 0.78, the most of 34 tried that pile up no residue. Over the last 20 of 200 more cycles the mean growth is 0.78 with that haste, and 0.083 without. It makes a bare adatom, which real growth may not need."}}, "optB88-vdW": {"outcomes": {"50 °C": "no growth of Mo3Si", "75 to 125 °C": "self-limited growth, off the film's composition", "150 to 650 °C": "self-limited growth, off the film's composition; a dose converts or removes nearly all of the main solid within reach, so the amounts may depend on that assumed depth"}, "°C": [100, 150, 200, 250, 300, 350, 400], "Mo in a cycle": [1.7, 13, 15, 12, 12, 16, 18], "Si in a cycle": [3.4, 26, 30, 24, 25, 32, 35], "Mo from the precursor alone": [0.022, 0.075, 0, 0, 0, 0, 0], "at_50_°C_where_the_cycles_give_no_growth": {"left_on_each_nm2": {"Si*": 9.4, "MoF*": 5.3, "SiCl*": 2.4}, "most_limiting_step": "MoF* → Mo* + F*, in the dose and purge of SiH2Cl2. Its barrier on the bare face is 1.01 eV. Made ten times faster both ways, it raises the growth a few cycles later from 0.015 to 0.15, the most of 28 tried that pile up no residue. Over the last 20 of 200 more cycles the mean growth is 0.15 with that haste, and 0.015 without. It makes a bare adatom, which real growth may not need."}}, "RPBE": {"outcomes": {"50 to 175 °C": "no growth of Mo3Si; a dose converts or removes nearly all of the main solid within reach, so the amounts may depend on that assumed depth", "200 to 400 °C": "self-limited growth, off the film's composition; a dose converts or removes nearly all of the main solid within reach, so the amounts may depend on that assumed depth", "425 to 650 °C": "etching; a dose converts or removes nearly all of the main solid within reach, so the amounts may depend on that assumed depth"}, "°C": [100, 150, 200, 250, 300, 350, 400], "Mo in a cycle": [0, 0, 2.1, 4.5, 5.9, 6.8, 4.9], "Si in a cycle": [0, 0, 4.1, 8.9, 12, 14, 9.7], "Mo from the precursor alone": [0, 0, 0, 0, 0, "etches all within reach", "etches all within reach"], "at_175_°C_where_the_cycles_give_no_growth": {"left_on_each_nm2": {"Si*": 6.0}, "most_limiting_step": "SiF3* + F* → SiF4*, in the dose and purge of MoF5. Its barrier on the bare face is 1.31 eV. Made ten times faster both ways, it raises the growth a few cycles later from 0.034 to 2.7, the most of 46 tried that pile up no residue. Over the last 20 of 200 more cycles the mean growth is 2.7 with that haste, and 0.034 without."}}, "rev-vdW-DF2, if every adsorbate crowds every other": {"50 to 75 °C": "no growth of Mo3Si", "100 to 175 °C": "self-limited growth, off the film's composition", "200 to 275 °C": "no growth of Mo3Si", "300 to 450 °C": "self-limited growth, off the film's composition; a dose converts or removes nearly all of the main solid within reach, so the amounts may depend on that assumed depth", "475 to 525 °C": "no growth of Mo3Si", "550 to 650 °C": "self-limited growth, off the film's composition; a dose converts or removes nearly all of the main solid within reach, so the amounts may depend on that assumed depth"}, "rev-vdW-DF2, if a metal atom can join or leave the film with one halogen, as at a kink": {"50 to 325 °C": "self-limited growth, off the film's composition; a dose converts or removes nearly all of the main solid within reach, so the amounts may depend on that assumed depth", "350 to 650 °C": "etching; a dose converts or removes nearly all of the main solid within reach, so the amounts may depend on that assumed depth"}}, "one_simulated_cycle": {"about": "Cycle 4 of rev-vdW-DF2's simulation at 250 °C, on each nm². Only the largest amounts are given.", "doses": [{"dose": "MoF5", "gases_given_off_less_taken_up": {"MoF5(g)": -60, "MoF4(g)": 50, "SiF4(g)": 18, "SiF2(g)": 4.5, "MoF6(g)": 0.38}, "left_after_its_purge": {"F*": 18}, "change_in_solids": {"Mo(s)": 14, "MoSi2(s)": -5.0}}, {"dose": "SiH2Cl2", "gases_given_off_less_taken_up": {"SiH2Cl2(g)": -22000, "H2(g)": 22000, "SiCl2(g)": 22000, "SiCl4(g)": 28, "SiHCl3(g)": 26, "SiCl3F(g)": 3.8, "SiCl2F2(g)": 3.4}, "left_after_its_purge": {"Si*": 12}, "change_in_solids": {"MoSi2(s)": 14, "Mo(s)": -14}}]}, "simulated_window_up_to_400_°C": {"rev-vdW-DF2": "none", "r²SCAN+rVV10": "none", "optB88-vdW": "none", "RPBE": "none", "agreement": "No functional has one.", "rev-vdW-DF2, if every adsorbate crowds every other": "none", "rev-vdW-DF2, if a metal atom can join or leave the film with one halogen, as at a kink": "none", "self-limited growth, without the window's other conditions": {"rev-vdW-DF2": "100 to 400 °C", "r²SCAN+rVV10": "125 to 400 °C", "optB88-vdW": "75 to 400 °C", "RPBE": "200 to 400 °C"}}}